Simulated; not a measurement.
{"formula": "KTeO2Br", "space_group": "P2_1/m", "property": "Bader charges", "method": {"name": "r²SCAN, with Bader's analysis of the density", "program": "our DFT code", "known_error": "In our tests on over 100 crystals, our DFT code's and VASP's mean charges of an element differed by 0.01 e in the median, and by about 0.3 e at most, in perchlorates, where our DFT code's match a calculation with all the electrons."}, "notes": ["A Bader charge is not an oxidation state: in a salt it's usually smaller, and in an alloy it also counts how the atoms share the space.", "Our own script averages the atoms' charges, and gives any maximum of the density on a bond between two like atoms of a non-metal or metalloid to those atoms.", "The values leave out spin–orbit coupling.", "The remaining notes are on the crystal's structure and ground state.", "The gap in r²SCAN is typically 20 to 30% too narrow, by our tests.", "With spin–orbit coupling a gap in r²SCAN is usually too narrow, so it needn't be nearer the real one than the gap without."], "structure": {"cell": {"a": 7.172, "b": 4.147, "c": 7.912, "beta": 99.08}, "sites": [["K", "2e", 0.207, 0.25, 0.4183], ["Te", "2e", 0.1532, 0.25, 0.9184], ["Br", "2e", 0.5221, 0.25, 0.7591], ["O", "2e", 0.0279, 0.25, 0.701], ["O", "2e", 0.933, 0.25, 0.0537]], "relaxed_in": "r²SCAN", "starting_structure": "a calculated one from the Alexandria database"}, "values": {"mean_charges_e": {"K": 0.86, "Te": 2.3, "Br": -0.73, "O": -1.22}, "mean_basin_volumes_Å3": {"K": 20.6, "Te": 19.2, "Br": 41.9, "O": 16.2}}, "ground_state": {"method": "r²SCAN", "program": "our DFT code", "energy_above_hull_meV_per_atom": 82, "magnetic_order": "none"}, "run_times": {"this_property": ["Our DFT code, r²SCAN single point with Bader charges (10 atoms, 168 k-points): 10 s on 4 vCPUs (AMD EPYC)."]}}